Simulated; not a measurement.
{"formula": "Zn2SnO4", "space_group": "P4_122", "property": "a dopant's or impurity's charge states, levels and formation energy", "of": {"defect": "Mg on Zn's site", "site": ["Zn", "4a", 0, 0.225, 0]}, "series": ["Guests on Zn's site in Zn2SnO4 (P4_122)", "Mg on Zn's site in different crystals"], "results": {"r²SCAN": {"method": {"name": "r²SCAN supercell at one k-point, searched from several starting structures in PBEsol, corrected for its size, and set against HSE06's band edges, with the energies of the states that are stable or nearly so from a larger supercell of 280 atoms", "program": "VASP 6.6.1 for the supercells and the alignment of the band edges, and our DFT code for the host's permittivities, gap in HSE06 and competing phases, with our own scripts for the search, the relaxations and the size correction", "known_error": "As it's run here, against 16 measured levels of s and p elements on a site (12 in Si or Ge), this method was 0.09 eV off on average, or 7% of the gap (34% at worst), where guessing mid-gap is 31% off. That passed our mark. It gave no value for 2 more. The tests of the method as it's run here weren't blind: the calculation, and our rules for which values count, were refined after results on those cases had been seen, though nothing was fitted to them. Formation energies were checked only for 8 interstitial 3d metals in Si, and were 0.43 eV (16%) from measured ones on average, and mostly too low.", "formation_energies": "They are VASP's, all raised by 0.12 eV, which is our DFT code's difference from it on single points at a charge of 0, each with its own elements. That is because VASP's PAW files here are lighter."}, "values": {"host_band_gap_in_HSE06_eV": 3.27, "stable_charges": [0], "transition_levels": [], "formation_energy_with_fermi_level_at_valence_band_top_eV": {"0": -0.06}, "formation_energy_with_fermi_level_in_mid_gap_eV": -0.06, "growth_for_these_energies": {"favours_the_defect": "most", "chemical_potentials_from_elements_at_0_K_eV": {"Mg": -5.0, "Zn": -2.18}, "in_equilibrium_with": ["the phases into which the crystal would decompose, in its place", "solid ZnO from the Materials Project", "solid SnO₂ from the Materials Project", "solid MgZnSnO₄ (structure from our own calculations)"]}}, "bader_charges": {"method": "Bader's partition of r²SCAN's density in our DFT code, on VASP's structures and spins, in units of e. They are usually much smaller than formal charges.", "by_the_cell's_charge": {"0": {"guest": 1.75, "atom_that_it_replaces": 1.35, "nearest_neighbours": [{"element": "O", "count": 6, "mean_charge": -1.37, "in_the_perfect_crystal": -1.31}]}}}, "second_code": {"method": "Our DFT code repeated the stable states in r²SCAN as single points on VASP's structures and spins, with its own PAW files and its own energies of the elements. It then searched each for a lower electronic state, with the spin free and the atoms held. The structures, the band edges, any change in a larger supercell and any hydrogen-like estimate are taken from the first calculation, so those aren't checked. For a localised carrier only the closed shell at its structure was repeated, since its energy is taken from that.", "formation_energy_from_the_elements_in_mid_gap": {"VASP_eV": -2.99, "dft_eV": -2.88, "difference_as_percent": 3.9}, "search_by_charge": {"0": "It found no state more than 0.05 eV lower."}}}, "HSE06": {"method": {"name": "HSE06 supercell at one k-point, with the atoms relaxed from where r²SCAN left them after a search in PBEsol, and also from where the other hybrid did, and corrected for its size, with r²SCAN's changes of energy in a larger supercell of 280 atoms", "program": "Our DFT code, after the semilocal runs in VASP 6.6.1, with our own scripts for the search, the relaxations and the size correction", "known_error": "As it's run here, against 18 measured levels of s and p elements on a site (13 in Si or Ge), this method was 0.08 eV off on average, or 9% of the gap (36% at worst), and mostly too high, where guessing mid-gap is 32% off. That passed our mark. The tests of the method as it's run here weren't blind: the calculation, and our rules for which values count, were refined after results on those cases had been seen, though nothing was fitted to them."}, "values": {"stable_charges": null, "transition_levels": null}}, "DD-RSH-CAM": {"method": {"name": "DD-RSH-CAM supercell at one k-point, with the atoms relaxed from where r²SCAN left them after a search in PBEsol, and corrected for its size, with r²SCAN's changes of energy in a larger supercell of 280 atoms", "program": "Our DFT code, after the semilocal runs in VASP 6.6.1, with our own scripts for the search, the relaxations and the size correction", "known_error": "As it's run here, against 16 measured levels of s and p elements on a site (13 in Si or Ge), this method was 0.10 eV off on average, or 10% of the gap (42% at worst), and mostly too high, where guessing mid-gap is 31% off. That passed our mark. It gave no value for 2 more. The tests of the method as it's run here weren't blind: the calculation, and our rules for which values count, were refined after results on those cases had been seen, though nothing was fitted to them."}, "values": {"host_band_gap_eV": 4.78, "stable_charges": null, "transition_levels": [{"charges": "+1/0", "above_valence_band_eV": null, "below_conduction_band_eV": null}]}}}, "agreement": "This defect has settled charges or levels only in r²SCAN, so no other functional confirms them.", "formation_energy_from_the_elements_in_mid_gap": {"about": "The guest comes from its element at 0 K, and any atom that it replaces returns to its own, so no compound limits their chemical potentials. The Fermi level is in the middle of HSE06's gap, and each method has its own lowest charge there. The elements have r²SCAN's structures and magnetic orders in each method, but for weak moments and moves worth under 0.05 eV, and any change that r²SCAN found in a larger supercell is added in each. Unless it's noted otherwise, the r²SCAN and rev-vdW-DF2 values are VASP's, shifted by our DFT code's difference from it on single points in r²SCAN. The HSE06 value comes from the same code and supercells as its levels, with no dispersion forces. The rev-vdW-DF2 value comes from single points in VASP on r²SCAN's structures and spins, at each charge within 0.5 eV of the lowest in r²SCAN. HSE06's and rev-vdW-DF2's formation energies haven't been checked against measurements.", "r²SCAN": {"program": "VASP, shifted towards our DFT code", "charge": 0, "energy_eV": -2.88}, "HSE06": {"no_value": "It isn't settled in this method."}, "rev-vdW-DF2": {"program": "VASP, shifted towards our DFT code", "charge": 0, "energy_eV": -2.94}, "agreement": {"on_the_sign": "they agree", "spread_eV": 0.06, "spread_as_percent_of_the_mean_size": 2}}, "explaining_quantities": {"about": "These are for the first supercell, and the charges that came out stable, except those whose energy is only an estimate. Each functional relaxes from the last one's structure, and stops once it's predicted to gain under 8 meV more (16 in r²SCAN, after its first step), so distances may be a few hundredths of an Å off its own minimum, or still the last one's. One k-point can split bonds that should be equal, by as much as 6% for a soft centre in a narrow gap, and so a splitting of that size doesn't show a real distortion. A guest's move off its site may be false too. Orbitals are Kohn–Sham ones at the supercell's one k-point, which misses the band edges, and count from that functional's own valence-band top with no correction for the cell's charge, so they aren't transition levels. The nearest atoms needn't all be bonded.", "host_band_edges_on_r²SCAN's_structure_with_the_mean_potentials_aligned": {"r²SCAN": {"valence_band_top_eV": 0.0, "conduction_band_bottom_eV": 2.01}, "HSE06": {"valence_band_top_eV": -0.96, "conduction_band_bottom_eV": 2.31}}, "host_static_permittivity_in_r²SCAN_principal_values": [10.9, 10.9, 10.9], "r²SCAN": {"moments_and_shares": "within VASP's atomic spheres", "nearest_atoms_of_the_replaced_atom_Å": {"O": [2.05, 2.05, 2.11, 2.11, 2.22, 2.22]}, "by_charge": {"+1": {"is_settled": false, "nearest_atoms_Å": {"O": [2.03, 2.06, 2.07, 2.11, 2.13, 2.13]}, "guest_off_its_site_Å": 0.06, "largest_move_of_a_host_atom_Å": 0.11, "percent_of_the_trapped_carrier_on_the_guest": 0}, "0": {"no_atom_moved_in_this_functional": true, "nearest_atoms_Å": {"O": [2.04, 2.04, 2.09, 2.09, 2.16, 2.16]}, "guest_off_its_site_Å": 0.04, "largest_move_of_a_host_atom_Å": 0.03, "the_cell's_moment_μB": 0, "highest_filled_orbital": {"eV": -0.05, "percent_on_the_guest": 0}, "lowest_empty_orbital": {"eV": 2.74, "percent_on_the_guest": 0}}}}, "HSE06": {"moments_and_shares": "Hirshfeld's and Voronoi's, in our DFT code", "nearest_atoms_of_the_replaced_atom_Å": {"O": [2.05, 2.05, 2.11, 2.11, 2.22, 2.22]}, "by_charge": {"0": {"is_settled": false, "no_atom_moved_in_this_functional": true, "nearest_atoms_Å": {"O": [2.04, 2.04, 2.09, 2.09, 2.16, 2.16]}, "guest_off_its_site_Å": 0.04, "largest_move_of_a_host_atom_Å": 0.03, "the_cell's_moment_μB": 0, "highest_filled_orbital": {"eV": -0.04, "percent_on_the_guest": 0}, "lowest_empty_orbital": {"eV": 4.04, "percent_on_the_guest": 0}}}}, "DD-RSH-CAM": {"moments_and_shares": "Hirshfeld's and Voronoi's, in our DFT code", "nearest_atoms_of_the_replaced_atom_Å": {"O": [2.05, 2.05, 2.12, 2.12, 2.22, 2.22]}, "by_charge": {"+2": {"is_settled": false, "nearest_atoms_Å": {"O": [1.96, 2.0, 2.03, 2.05, 2.06, 2.18]}, "guest_off_its_site_Å": 0.25, "largest_move_of_a_host_atom_Å": 0.93, "the_cell's_moment_μB": 0, "highest_filled_orbital": {"eV": -0.04, "percent_on_the_guest": 0}, "lowest_empty_orbital": {"eV": 5.29, "percent_on_the_guest": 0}}, "+1": {"is_settled": false, "nearest_atoms_Å": {"O": [2.01, 2.02, 2.03, 2.14, 2.15, 2.26]}, "guest_off_its_site_Å": 0.11, "largest_move_of_a_host_atom_Å": 0.25, "the_cell's_moment_μB": 1, "moment_on_the_guest_μB": 0.01, "highest_filled_orbital": {"eV": -0.05, "percent_on_the_guest": 0}, "lowest_empty_orbital": {"eV": 3.43, "percent_on_the_guest": 1}}, "0": {"is_settled": false, "nearest_atoms_Å": {"O": [2.05, 2.05, 2.09, 2.09, 2.16, 2.16]}, "guest_off_its_site_Å": 0.05, "largest_move_of_a_host_atom_Å": 0.03, "the_cell's_moment_μB": 0, "highest_filled_orbital": {"eV": -0.03, "percent_on_the_guest": 0}, "lowest_empty_orbital": {"eV": 5.54, "percent_on_the_guest": 0}}}}}, "structure": {"host": {"relaxed_in": "r²SCAN", "relaxed_by": "our DFT code", "cell": {"a": 6.133, "c": 8.615}, "sites": [["Zn", "4a", 0, 0.225, 0], ["Zn", "4c", 0.2538, 0.2538, 0.375], ["Sn", "4b", 0.5, 0.2339, 0], ["O", "8d", 0.0103, 0.2554, 0.7561], ["O", "8d", 0.2574, 0.4776, 0.9901]], "starting_structure": "a calculated one from the Alexandria database"}, "defect_in_r²SCAN": {"supercell_vectors_Å": [[6.133, 6.133, -8.615], [6.133, -6.133, -8.615], [-6.133, 6.133, -8.615]], "the_16_nearest_atoms_from_the_guest_by_charge_Å": {"+1, not settled": [["O", -1.52, -1.34, 0.04], ["O", 1.55, -1.36, -0.14], ["O", -0.04, 0.14, 2.06], ["O", 0.13, 0.06, -2.11], ["O", -1.53, 1.47, 0.07], ["O", 1.55, 1.46, -0.1], ["Zn", -1.37, -1.43, 2.14], ["Zn", 1.44, -1.45, -2.15], ["Sn", -3.06, -0.01, 0.0], ["Sn", -1.43, 1.63, 2.16], ["Sn", 1.48, 1.64, -2.17], ["Sn", 3.09, 0.02, 0.0], ["Zn", -1.57, -2.98, -1.06], ["Zn", 1.56, -3.01, 1.06], ["O", -2.92, 0.15, 2.07], ["Zn", 1.55, 0.13, 3.23]], "0": [["O", 1.54, -1.34, -0.05], ["O", -1.55, -1.33, 0.05], ["O", -0.06, 0.16, 2.08], ["O", 0.06, 0.16, -2.08], ["O", 1.55, 1.5, -0.08], ["O", -1.55, 1.5, 0.08], ["Zn", 1.37, -1.41, -2.15], ["Zn", -1.38, -1.41, 2.15], ["Sn", 3.06, 0.01, 0.0], ["Sn", -3.07, 0.01, 0.0], ["Sn", 1.43, 1.65, -2.16], ["Sn", -1.44, 1.65, 2.16], ["Zn", -1.56, -2.96, -1.07], ["Zn", 1.56, -2.96, 1.07], ["Zn", 1.55, 0.14, 3.22], ["Zn", -1.55, 0.14, -3.22]]}}}, "notes": {"on all the methods": ["Charges from +2 to −2 were calculated, in a supercell of 112 atoms whose images lie 12.2 Å apart. There, at one mean-value k-point, away from Γ, VASP relaxed 54 defect structures with PBEsol, and then, with r²SCAN, the best at each charge that the defect held. A relaxation stops, often at its first step in the second functional, once it is predicted to gain under 4 meV more in the first or 8 meV in the second (16 after its first step), and that gain is counted. One that runs out of steps may have up to 50 meV left. The size correction (after Kumagai and Oba) uses a static permittivity of 10.9. Of the structures in PBEsol, 4 began from random distortions on the reported site, at a charge of 0. Where PBEsol left other forms near the best there, the lowest few were relaxed in r²SCAN too. That stage found no clearly lower state that is counted. Each of two sites of Zn had its own search through the charges. The numbers here are for the site Zn1, on which the defect costs least in r²SCAN, to within 0.1 eV, in mid-gap.", "An electron that might trap itself beside it wasn't sought.", "An element's sites are numbered in the order in which the structure lists them.", "Every value leaves out spin–orbit coupling, which in r²SCAN hardly changes the host's gap.", "The host was relaxed with its symmetry kept. On a coarser k-mesh that both codes took, VASP's gap with the supercell's PAW files differs from our DFT code's in HSE06 by −0.052 eV (−1.6%), and in DD-RSH-CAM by −0.070 eV (−1.5%). The conduction-band bottom is set by our DFT code's gap, so depths below it from VASP's cells would change by as much against VASP's own.", "DD-RSH-CAM's share of exact exchange comes from the electronic permittivity in r²SCAN, and wasn't made self-consistent. Fitted to the screening in the random-phase approximation on r²SCAN's bands, its inverse range is 1.46 Å⁻¹.", "The search can still miss a lower structure. In 91 settled defects of a random sample, twelve further random starting structures at each charge that they held lowered the least energy at some Fermi level by over 0.1 eV in 11, in r²SCAN's first supercell. The median of those falls was 0.4 eV (17% of the gap), and the largest 1.9 eV. Counting unstable charges too, 27 of 424 states fell by over 0.1 eV. This record's values include no such further random structures.", "To scale any error here, 0.1 eV is 3.1% of this crystal's gap in HSE06. The tests and other runs of ours that the methods' notes cite mostly used earlier builds of the programs."], "on r²SCAN": ["Aligned by the mean electrostatic potential, HSE06's valence-band top lies 0.96 eV below r²SCAN's, and its conduction-band bottom 0.30 eV above r²SCAN's, whose gap is 2.01 eV with the supercell's settings. Unless it is said below, a deep level stays put while those edges move, so its depth changes by that edge's shift.", "With r²SCAN, VASP also relaxed the states that are stable or nearly so in a larger supercell, of 280 atoms whose images lie 16.2 Å apart, and corrected them likewise. That changed their energies by −0.01 eV at +1 with the hole trapped and +0.01 eV at 0. The results include those changes, while the structures and the relaxation that follows a capture are the first cell's. Any other charge takes the change of the nearest one that was repeated without a trapped carrier. Counting from the valence-band top, the first cell alone gave (+1/0) at 0.43 eV. Not all of that is settled.", "At a charge of 0, it has 6 O at 2.04 to 2.16 Å, where Zn had 6 O at 2.05 to 2.21 Å. At a charge of +1 the defect has the localised hole. 33% of its orbital is on one Zn, with 53% in all on four O nearby. The Zn's 6 bonds to O, of 2.05 to 2.22 Å, change by between −0.16 and +0.03 Å.", "At a charge of +2 it or the atoms near it can rearrange, but the best such structure that was found misses being stable by 0.73 eV where it comes nearest: it has 6 O at 1.96 to 2.16 Å, where Zn had 6 O at 2.05 to 2.21 Å, and lies 0.3 Å off the site, and 2 O atoms have moved 0.8 Å off their sites, and two O have formed a bond of 1.54 Å.", "These energies put the crystal 7 meV per atom above its competing phases of other formulas, which is within the functional's error, so it is taken as level with them, which narrows the chemical potentials' range or fixes them.", "The following capture's numbers are only for information, and aren't settled, since the energy of one of its two charges isn't. At a charge of +1 the defect can capture an electron from the conduction-band bottom, which frees 2.83 eV. The atoms then move, by 1.6 amu^½ Å in mass-weighted distance, and give 0.71 eV to phonons, so the emission peaks at 2.12 eV. Of that relaxation, 0.26 eV is the correction for the cell's size, mostly for the ions' polarisation beyond it. The motion and its forces are only those within the cell. By the forces that set off that motion, the phonons' mean energy is 62 meV, and so the Huang–Rhys factor is 11. That makes the band 0.49 eV wide at half its height in the cold, and 0.54 eV at 300 K. The two states' parabolas cross 1.6 eV up, which is the classical barrier to capture without light. Any error in HSE06's gap passes into these energies.", "The levels on the other site are only for information, and are from r²SCAN's energies in the first supercell, counted from HSE06's valence-band top. On Zn2 it costs 0.31 eV more in mid-gap, and has (+1/0) at 0.44 eV.", "A hole traps itself beside it by 0.44 eV, and in the perfect crystal by 0.42 eV, so the defect hardly binds it, and the energy and levels at a charge of +1 aren't counted.", "These numbers aren't settled, and are only for information. With the Fermi level at the valence-band top, the formation energy came out at 0.24 eV at a charge of +2 and −0.50 eV at +1. A localised carrier's energy is from an orbital of the distorted cell without it, and moves with its band edge from r²SCAN to HSE06. Counted from the valence-band top, the runs put the level (+1/0) at 0.44 eV.", "O₂ is taken as no richer than at 1000 K and 1 bar, and all else is at 0 K. When neutral it costs about nothing, so it mixes freely with the host.", "In GaN, two holes that spread as far over their neighbours as this one still came out about 0.2 eV too deep, or 6% of its gap, in the larger supercell. HSE06 often makes so wide a gap too narrow, by a few tenths of an eV or, in the widest, by over 2 eV, so levels may lie further from one edge or both than is given, and one just inside the true gap may be missed. The edges' error also passes into the formation energies of charged states, and of those with a shallow or localised carrier.", "The chemical potentials rest on energies at 0 K in r²SCAN, by our DFT code, of the elements, the host and any competing phases, each relaxed within its symmetry and searched for lower magnetic states in small cells. Those phases were picked from lists of known and predicted crystals by earlier calculations and learned potentials' estimates, so one may have been missed. Unmeasured cells that seem to be only the host with a little of the guest weren't counted.", "The formation energy depends only on the difference between the two chemical potentials, and other pairs may give the same.", "The potentials depend on a compound of which our lists have no measured structure. If it isn't really so stable, the defect would usually cost less.", "Only the nearest neighbours are listed, so longer bonds may be left out."], "on HSE06": ["Our DFT code then relaxed the perfect cell and four of the defect's structures in HSE06, on the same lattice. The perfect cell's atoms moved by up to 0.02 Å, which gained 0.13 eV, and the defect's structures were given the same moves beforehand. The valence-band top and the gap of 3.31 eV are HSE06's by our DFT code for the crystal's own cell, whose atoms were relaxed likewise, but on a k-mesh and with its symmetry kept. That widened the gap by 0.04 eV.", "At each structure's end our DFT code searched for a lower electronic state, with the net spin free. The atoms were held in that search, so it can miss a state that is lower only once they have moved. For the states that count it found none more than 0.03 eV lower.", "At a charge of +1 the defect was also relaxed from the structure and spin that it has in DD-RSH-CAM, which gave the state that counts, whose gain on relaxing is from there.", "With r²SCAN, VASP also relaxed the states that are stable or nearly so in a larger supercell, of 280 atoms whose images lie 16.2 Å apart, and corrected them likewise. That changed their energies by −0.01 eV at +1 and +0.01 eV at 0. HSE06 wasn't run in that cell, and its energies at those charges are given the same changes. Any other charge takes the change of the nearest one that was repeated without a trapped carrier. Where its own hole is spread and not trapped, that state takes the change of the one without it.", "Its levels in HSE06 aren't settled, since the study in r²SCAN, with self-interaction taken out, traps a hole on it, and the hybrid binds it less than that study does, and by under 0.6 eV if at all, starting from a structure from that study.", "Counting from the valence-band top, the study from r²SCAN's energies, in HSE06's gap of 3.27 eV on r²SCAN's structure, has (+1/0) at 0.44 eV. That study's energy at a charge of +1 isn't plain r²SCAN's, whose self-interaction tends to spread a carrier. The trapped hole's energy is taken from its orbital, as calculated in the same structure without that carrier. Not all of that study's levels are settled.", "These further numbers aren't settled. By HSE06's own states, at +2, +1 and 0, (+1/0) lies 0.04 eV inside the valence band, and the charge is 0 throughout the gap. At a charge of +1 another structure lies 0.05 eV lower, but there a carrier has a wide orbital, which in so small a cell gains too much by exchange with itself."], "on DD-RSH-CAM": ["Our DFT code then relaxed the perfect cell and three of the defect's structures in DD-RSH-CAM, on the same lattice. The perfect cell's atoms moved by up to 0.04 Å, which gained 0.55 eV, and the defect's structures were given the same moves beforehand. The valence-band top and the gap of 4.78 eV are DD-RSH-CAM's by our DFT code for the crystal's own cell, whose atoms were relaxed likewise, but on a k-mesh and with its symmetry kept. That widened the gap by 0.08 eV. DD-RSH-CAM's share of exact exchange falls from 100% at short range to 24% at long range, which is the inverse of the crystal's electronic permittivity, and is half way between at 0.3 Å.", "The study in r²SCAN has these doubts. A hole traps itself beside it by 0.44 eV, and in the perfect crystal by 0.42 eV, so the defect hardly binds it, and the energy and levels at a charge of +1 aren't counted. The hybrid started only from its structures, so a level beside a charge of +1 isn't settled here either.", "At a charge of +2, some of the holes are in a bond between the host's own O atoms. In DD-RSH-CAM the lowest such bond that we found in the perfect crystal, calculated likewise, has its own level (+2/0) 1.11 eV above the valence-band top. The defect's state in DD-RSH-CAM lies 0.10 eV higher than it would with such holes in such bonds far away (by that bond's energy in the first supercell), so they are taken as the host's, and that method counts no charge from +2 up. Whether a charge more positive than +1 is stable isn't known.", "At each structure's end our DFT code searched for a lower electronic state, with the net spin free. The atoms were held in that search, so it can miss a state that is lower only once they have moved. For the states that count it found none more than 0.03 eV lower.", "With r²SCAN, VASP also relaxed the states that are stable or nearly so in a larger supercell, of 280 atoms whose images lie 16.2 Å apart, and corrected them likewise. That changed their energies by −0.01 eV at +1 and +0.01 eV at 0. DD-RSH-CAM wasn't run in that cell, and its energies at those charges are given the same changes. Any other charge takes the change of the nearest one that was repeated without a trapped carrier. Where its own hole is spread and not trapped, that state takes the change of the one without it.", "As the Fermi level rises through the gap, the defect's charge seems to go from +2 to +1, then 0. (+2/+1) isn't settled, and came out 0.97 eV above the valence-band top and 3.81 eV below the conduction-band bottom. (+1/0) isn't settled, and came out 1.16 eV above the valence-band top and 3.62 eV below the conduction-band bottom. No negative state was found to be stable in the gap.", "Counting from the valence-band top, the study from r²SCAN's energies, in HSE06's gap of 3.3 eV, has (+1/0) at 0.44 eV. That puts (+1/0) 2.83 eV below HSE06's conduction-band bottom. That study's energy at a charge of +1 isn't plain r²SCAN's, whose self-interaction tends to spread a carrier. The trapped hole's energy is taken from its orbital, as calculated in the same structure without that carrier. Not all of that study's levels are settled.", "At a charge of 0, it has 6 O at 2.05 to 2.16 Å, where Zn had 6 O at 2.05 to 2.21 Å. At a charge of +1, with one unpaired electron and 85% of the atoms' spin on one O, it has 6 O at 2.01 to 2.26 Å, where Zn had 6 O at 2.05 to 2.21 Å. At a charge of +2, it has 6 O at 1.96 to 2.18 Å, where Zn had 6 O at 2.05 to 2.21 Å, and lies 0.3 Å off the site, and 2 O atoms have moved 0.8 to 0.9 Å off their sites, and two O have formed a bond of 1.47 Å.", "The defect's own relaxation in DD-RSH-CAM gained 0.13 eV at +2, 0.57 eV at +1 and 0.00 eV at 0. With self-interaction taken out, the study in r²SCAN traps a hole 0.44 eV from the valence-band top, at a charge of +1. Methods can differ by half an eV or more on such a carrier, even on one structure.", "The following capture's numbers are only for information, and aren't settled, since its level isn't. At a charge of +1 the defect can capture an electron from the conduction-band bottom, which frees 3.62 eV. The atoms then move, by 3.4 amu^½ Å in mass-weighted distance, and give 1.51 eV to phonons, so the emission peaks at 2.11 eV. Of that relaxation, 0.29 eV is the correction for the cell's size, mostly for the ions' polarisation beyond it. The motion and its forces are only those within the cell. By the forces that set off that motion, the phonons' mean energy is 48 meV, and so the Huang–Rhys factor is 31. That makes the band 0.63 eV wide at half its height in the cold, and 0.74 eV at 300 K. The two states' parabolas cross 0.74 eV up, which is the classical barrier to capture without light. Any error in DD-RSH-CAM's gap passes into these energies.", "The levels on the other site are only for information, and are from r²SCAN's energies in the first supercell, counted from HSE06's valence-band top. On Zn2 it costs 0.31 eV more in mid-gap, and has (+1/0) at 0.44 eV.", "In our tests on oxides of Zn, Cd or main-group metals, DD-RSH-CAM's gap was usually wider than the measured one, in nine of them by 0.7 eV on average. So this gap may be too wide, and levels may lie nearer one edge or both than is given.", "The search can miss holes that are trapped on separate anions, and the hybrid was given a further start for them only where its notes say so, on one choice of atoms. So a state with several holes may lie lower than any here, by some tenths of an eV or more, which would move or add levels on the valence band's side.", "This Mg has no valence electron left to give once the defect's charge is 0, so at +2 the further holes are on the host's atoms.", "Only the nearest neighbours are listed, so longer bonds may be left out."]}, "run_times": ["HSE06 single point, with a search for lower states, in our DFT code (112 atoms): 18 s on one H100.", "HSE06 relaxation, with a search for lower states, in our DFT code (112 atoms): 21 s on one H200.", "HSE06 band edges of the host in our DFT code (28 atoms): 30 s on 16 vCPUs (AMD EPYC).", "HSE06 relaxation of the host's own cell in our DFT code (28 atoms): 87 s on 8 vCPUs (AMD EPYC).", "HSE06 band edges of the host in our DFT code (28 atoms): 61 s on 8 vCPUs (AMD EPYC).", "HSE06 relaxation, with a search for lower states, in our DFT code, 4 runs (112 atoms): 625 to 2,236 s each on 16 vCPUs (AMD EPYC, Intel Xeon).", "DD-RSH-CAM single point, with a search for lower states, in our DFT code, 2 runs (112 atoms): 177 to 419 s each on 16 vCPUs (AMD EPYC).", "DD-RSH-CAM relaxation, with a search for lower states, in our DFT code, 4 runs (112 atoms): 544 to 8,219 s each on 16 vCPUs (AMD EPYC, Intel Xeon).", "DD-RSH-CAM band edges of the host in our DFT code (28 atoms): 41 s on 16 vCPUs (AMD EPYC).", "DD-RSH-CAM relaxation of the host's own cell in our DFT code (28 atoms): 169 s on 8 vCPUs (Intel Xeon).", "DD-RSH-CAM band edges of the host in our DFT code (28 atoms): 123 s on 8 vCPUs (AMD EPYC).", "r²SCAN single point, with a search for lower states, in our DFT code, 3 runs (112 atoms): 63 to 95 s each on 16 vCPUs (Intel Xeon).", "r²SCAN single point of a reference in our DFT code, 2 runs (2 atoms): 4 to 6 s each on 8 vCPUs (AMD EPYC)."]}